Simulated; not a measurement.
{"stack": "amorphous SiO₂ between Ru(0001) electrodes with 1.1 more O per nm²", "model": "The clean cell has 185 atoms and an area of 95 Å², with sides of 9.8 and 9.8 Å. It repeats the electrode and the oxide with no vacuum, so it's a shorted capacitor with two interfaces, whose outer planes of metal are 21.1 Å apart. The electrode is 5 atomic planes of hcp Ru(0001). It has r²SCAN's lattice. The oxide has 1 O atom beyond its formula for each interface. The learned potential PET-MAD melted the oxide and cooled it over 19 ps to its bulk's density, with springs that kept the electrode whole, the silica fully bonded and the layers from mixing. r²SCAN took the lowest of 2 such stacks, tried 14 local disturbances on it (none of the last round lowered it by over 0.06 eV), and relaxed its atoms and period. A later switch of two bonds lowered it by 0.7 eV, and is included. It is one model, and a real interface has many structures. A barrier comes from a straight line through the oxide's inner potentials, extended towards the metal, though in a glass they can bend. ", "method": "Plane-wave PAW DFT, with waves that fade out about a cutoff of 510 eV and end at 561, a shifted 2×2×1 k-mesh and 0.2 eV of Gaussian smearing, extrapolated to none. The meta-GGA r²SCAN relaxed all the atoms. The screened hybrid HSE06, the meta-GGA LAK and the GGA PBEsol are single points on its structures. Each functional's last run had a search for lower electronic states, and a free spin unless a note says otherwise. A hybrid gives the oxide the widest gap of these, and is the least suited to the metal. The edges of amorphous SiO₂ are the mean highest filled and lowest empty levels of 6 bulk cells of about 110 atoms, less any on an atom that lacks a bond. They lie in its bands' tails, lack spin–orbit coupling, and in HSE06 scatter by 0.03 and 0.02 eV. Learned potentials quenched those cells, which were picked from more for a low energy and a wide gap, and DFT relaxed them. The edges are lined up by the potential at the oxide's inner atoms, and followed along its slope to 2 Å from the metal's outer plane.", "known_errors": "Against 10 measured barriers for electrons, in stacks with stoichiometric interfaces, HSE06 was 1.34 eV off on average (42% of their size), mostly too low. That failed our check, as it did no better between like cases than predicting no change. Against 8 measured barriers for electrons, in stacks with oxidised interfaces, HSE06 was 0.80 eV off on average (25% of their size), mostly too low. That failed our check, as it did no better between like cases than predicting no change. A defect's shift of the barrier had the measured sign in 9 of 9 cases in HSE06, as a median over sites, though 7 of those medians were under 0.1 eV. No formation energy or size of a shift was checked.", "notes": ["With a free spin HSE06 makes a false magnet of this electrode (0.32 μB on its average atom), so its values here have no spin."], "barriers_from_the_fermi_level_eV": {"interface 1": {"electrons": {"HSE06": 3.34, "LAK": 2.76, "r²SCAN": 3.07, "PBEsol": 2.79}, "holes": {"HSE06": 4.13, "LAK": 3.46, "r²SCAN": 3.29, "PBEsol": 2.84}}, "interface 2": {"electrons": {"HSE06": 3.33, "LAK": 2.71, "r²SCAN": 2.99, "PBEsol": 2.64}, "holes": {"HSE06": 4.14, "LAK": 3.51, "r²SCAN": 3.38, "PBEsol": 2.99}}}, "rise_of_an_electron's_energy_towards_interface_2_eV_per_nm": {"HSE06": {"amorphous SiO₂": -0.01}, "LAK": {"amorphous SiO₂": -0.03}, "r²SCAN": {"amorphous SiO₂": -0.05}, "PBEsol": {"amorphous SiO₂": -0.09}}, "bader_electrons_gained_by_the_electrode_per_nm2_of_interface": {"HSE06": -1.59, "LAK": -1.67, "r²SCAN": -1.57, "PBEsol": -1.44}, "states_at_the_fermi_level_per_eV_and_oxide_atom_by_distance_from_interface_1": {"HSE06": {"4 Å": 0.024, "7 Å": 0.0, "9 Å": 0.0, "11 Å": 0.0, "14 Å": 0.0, "16 Å": 0.001, "18 Å": 0.049}, "LAK": {"4 Å": 0.032, "7 Å": 0.0, "9 Å": 0.0, "11 Å": 0.0, "14 Å": 0.0, "16 Å": 0.001, "18 Å": 0.061}, "r²SCAN": {"4 Å": 0.032, "7 Å": 0.0, "9 Å": 0.0, "11 Å": 0.0, "14 Å": 0.0, "16 Å": 0.001, "18 Å": 0.066}, "PBEsol": {"4 Å": 0.036, "7 Å": 0.0, "9 Å": 0.0, "11 Å": 0.0, "14 Å": 0.0, "16 Å": 0.002, "18 Å": 0.078}}, "bonds_from_the_electrode_to_the_oxide_in_r²SCAN": {"interface 1": {"Ru–O": {"per_nm2": 3.2, "mean_angstrom": 2.11}}, "interface 2": {"Ru–O": {"per_nm2": 8.4, "mean_angstrom": 2.24}, "Ru–Si": {"per_nm2": 1.1, "mean_angstrom": 2.34}}}, "structure_in_r²SCAN": {"lattice_angstrom": [[9.751, 0.0, 0.0], [0.375, 9.744, 0.0], [0.54, -0.217, 29.512]], "atoms_angstrom": ["Ru 5.67 21.35 -0.03", "Ru 5.33 28.41 0.03", "Ru 4.53 25.82 0.00", "Ru 3.83 23.30 0.01", "Ru 3.02 20.68 -0.01", "Ru 2.69 27.86 0.07", "Ru 1.99 25.24 0.03", "Ru 1.14 22.65 -0.01", "Ru 0.44 19.98 0.04", "Ru 0.08 27.18 0.05", "Ru -0.68 24.55 -0.01", "Ru -1.45 21.99 0.03", "Ru -1.80 29.09 0.05", "Ru -2.55 26.49 0.04", "Ru -3.30 23.93 0.03", "Ru 6.07 25.44 2.06", "Ru 5.31 22.84 2.05", "Ru 4.56 20.25 2.05", "Ru 4.21 27.38 2.10", "Ru 3.45 24.78 2.10", "Ru 2.69 22.20 2.03", "Ru 2.31 29.35 2.09", "Ru 1.53 26.72 2.11", "Ru 0.82 24.13 2.07", "Ru 0.07 21.54 2.07", "Ru -0.30 28.68 2.09", "Ru -1.07 26.09 2.07", "Ru -1.81 23.49 2.07", "Ru -2.57 20.90 2.04", "Ru -2.92 28.03 2.09", "Ru 5.70 21.33 4.21", "Ru 5.33 28.48 4.22", "Ru 4.59 25.87 4.22", "Ru 3.83 23.27 4.22", "Ru 3.09 20.69 4.21", "Ru 2.70 27.82 4.22", "Ru 1.95 25.21 4.22", "Ru 1.20 22.63 4.22", "Ru 0.45 20.04 4.22", "Ru 0.08 27.17 4.24", "Ru -0.67 24.57 4.22", "Ru -1.43 21.97 4.22", "Ru -1.80 29.13 4.22", "Ru -2.55 26.52 4.23", "Ru -3.30 23.92 4.22", "Ru 6.07 25.44 6.37", "Ru 5.33 22.84 6.37", "Ru 4.58 20.24 6.36", "Ru 4.20 27.39 6.36", "Ru 3.45 24.79 6.38", "Ru 2.70 22.19 6.36", "Ru 2.33 29.34 6.35", "Ru 1.59 26.74 6.35", "Ru 0.82 24.14 6.37", "Ru 0.08 21.54 6.36", "Ru -0.29 28.70 6.35", "Ru -1.04 26.07 6.35", "Ru -1.80 23.49 6.36", "Ru -2.56 20.90 6.39", "Ru -2.94 28.04 6.36", "Ru 5.69 21.34 8.42", "Ru 5.29 28.47 8.42", "Ru 4.56 25.88 8.42", "Ru 3.82 23.28 8.42", "Ru 3.08 20.69 8.42", "Ru 2.72 27.84 8.42", "Ru 2.00 25.23 8.42", "Ru 1.23 22.62 8.42", "Ru 0.47 20.06 8.41", "Ru 0.06 27.21 8.39", "Ru -0.69 24.54 8.44", "Ru -1.44 21.96 8.42", "Ru -1.79 29.14 8.42", "Ru -2.52 26.57 8.42", "Ru -3.33 23.90 8.42", "O 2.31 -9.19 12.87", "Si 9.68 -2.92 21.42", "O 9.79 -7.02 14.73", "Si 10.57 -8.74 19.99", "Si 9.14 -7.63 24.11", "Si 6.57 -9.10 24.03", "Si 4.29 -7.49 22.51", "Si 5.58 -9.94 26.83", "O 4.71 -3.38 16.87", "Si 3.83 -9.53 13.46", "O 8.67 -12.72 14.43", "O 5.93 -8.46 17.97", "O 1.45 -4.12 13.15", "O 13.16 -9.22 24.95", "O 4.42 -7.09 20.97", "Si 3.26 -6.68 19.90", "O 3.66 -5.61 14.00", "O 3.93 -9.87 18.74", "O 5.80 -2.44 14.62", "O 12.70 -12.12 19.66", "Si 5.95 -11.62 23.03", "O 9.94 -13.91 26.21", "O 6.29 -10.79 19.31", "O 3.81 -6.92 18.40", "O 9.53 -11.61 22.63", "Si 10.83 -7.84 15.68", "Si 3.08 -3.21 16.84", "O 3.25 -6.76 25.96", "Si 5.32 -2.39 13.09", "O 4.48 -11.00 23.23", "Si 9.26 -5.41 26.24", "O 7.69 -8.12 24.63", "Si 3.82 -5.62 24.92", "O 12.06 -4.06 17.99", "Si 6.31 -14.29 24.64", "O 4.89 -8.44 27.08", "Si 16.55 -12.07 20.13", "O 4.76 -10.56 12.63", "Si 12.71 -1.08 27.47", "Si 2.93 -4.16 13.86", "Si 8.66 -6.23 15.56", "Si 9.16 -7.16 18.04", "Si 13.19 -8.31 26.28", "O 9.00 -4.24 22.05", "O 4.58 -8.16 13.89", "O 7.86 -4.77 25.72", "Si 9.71 -12.66 13.19", "Si 2.44 -3.76 19.60", "O 13.53 -6.25 23.43", "Si 4.00 -6.95 14.84", "O 9.03 -6.84 22.68", "Si 7.71 -3.15 11.16", "Si 5.45 -9.97 18.21", "O 4.30 -10.92 27.23", "Si 7.34 -5.30 19.30", "O 11.63 -7.51 20.11", "O 8.12 -7.22 16.75", "O 9.74 -6.62 25.23", "Si 5.53 -12.25 16.21", "O 8.36 -11.86 20.38", "O 6.57 -2.99 24.19", "O 5.62 -8.12 23.18", "O 12.10 -9.13 27.20", "O 8.79 -12.64 11.86", "O 3.05 5.47 27.78", "O 5.33 -5.15 25.28", "O 3.15 -10.46 14.66", "O 0.82 -7.43 17.24", "O 12.43 -14.85 20.21", "Si 2.65 -10.83 18.69", "Si 8.11 -5.59 22.18", "O 9.21 -8.23 19.25", "O 7.34 -3.19 16.48", "O 11.71 -10.76 23.30", "O 6.41 -2.52 21.56", "O 7.02 -3.72 19.32", "Si 5.25 -7.01 17.67", "Si 7.94 -13.69 15.46", "O 5.02 -6.73 16.09", "O 3.23 -8.71 22.48", "O 10.21 -9.37 21.42", "Si 1.64 -10.13 14.06", "Si 13.05 -9.95 23.51", "O 5.53 -10.76 16.81", "O 2.37 -11.40 17.20", "O 7.33 -5.90 20.81", "Si 11.48 -13.44 26.36", "O 6.97 -5.39 23.30", "O 2.60 -3.60 15.36", "O 7.42 -1.94 10.07", "O 12.09 -2.07 26.31", "O 0.77 -11.28 13.39", "O 2.51 -14.08 25.08", "O 9.39 -4.89 16.23", "O 8.82 -5.72 18.74", "O 6.93 -10.27 27.58", "O 3.55 -12.96 12.99", "O 10.92 -3.41 20.52", "O 0.82 -9.38 15.24", "O 7.01 -10.36 23.09", "O 1.39 -9.97 19.12", "O 6.21 -5.91 18.35", "O 7.59 -5.29 14.75", "O 2.61 -7.48 15.44", "O 9.92 -9.04 23.92", "O 7.73 -4.57 10.42", "Si 10.29 -10.18 22.81", "O 9.10 -6.00 27.75", "O 6.49 -3.07 12.22", "O 5.90 -9.90 25.26"]}, "run_times": ["relaxation with r²SCAN (185 atoms): 163 s on 16 vCPUs (AMD EPYC).", "single point with r²SCAN (185 atoms): 492 s on 16 vCPUs (AMD EPYC).", "single point with HSE06 (185 atoms): 1,002 s on one H200.", "single point with HSE06 (185 atoms): 47 s on one H100.", "single point with LAK (185 atoms): 747 s on 16 vCPUs (AMD EPYC).", "single point with PBEsol (185 atoms): 274 s on 16 vCPUs (AMD EPYC)."]}